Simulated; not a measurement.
{"material": "amorphous SiO₂/largely crystalline HfO₂ with an oxide layer of Pm, at 10.9×10¹⁴ cations/cm²", "family": "thinner and thicker dipole layers between amorphous silica and largely crystalline hafnia", "design": {"dopant": "Pm", "codopant": null, "share": 50, "cations": 12}, "added_cations_1e14_per_cm2": {"Pm": 10.88}, "method": "Learned potentials made this structure. NEP89 quenched the two films, and PET-MAD relaxed them, and then, with every mass set to 25 u, melted the middle of the stack at 5000 K, held it at 3200 K for 4.5 ps, cooled it to 1400 K in 9 ps and then to 100 K, and relaxed it. r²SCAN in our DFT code at 500 eV (PAW, Γ point, dipole correction) then relaxed it for up to 12 steps, towards 0.12 eV/Å. Atoms tagged 0 stayed where the potentials put them, and those tagged 2 moved as one body. The undoped stacks' and crystalline oxides' values were calculated beforehand in our DFT code, with the same PAW files. A threshold shift is the vacuum step of a blank, which is the same stack with a layer of HfO₂, less this stack's. The learned potential is poor for open 4f shells, so it melted La in place of Pm, and only the DFT relaxation tells the two apart. There Pm is trivalent, with its 4f electrons held in the core, so their levels are left out of the gap. The blank's layer has as many cations as this one. What HSE06 adds to the blank is taken from a blank with eight. No cell was tested for whether bonds still join the silica to the hafnia.", "check_against_measurements": "At this dose the method failed its check. With La, Al and Y, mean shifts from the blank were 0.37 V off, where predicting no shift gives 0.29, though the three came out in the measured order. From the stack with no layer, which wasn't the check's zero, they were 0.20 V off. The measured values were interpolated or scaled from other doses, and the other elements and quantities are unchecked at this one. No measured shift was compared for Pm.", "limits": "There is no silicon channel, gate metal or fixed charge, and the layer was put at the interface by hand. The potentials have no explicit long-range electrostatics. PET-MAD's energies favour large dipoles more than r²SCAN's do, so it probably exaggerates differences between layers. The slab's free faces can set its gap. The melt's height is fixed by an assumed volume for each oxide, which the added thickness mostly repeats.", "note": "This is one small glass. Its step scatters from glass to glass by 0.6 to 1.2 V, depending on the layer, so only the mean of many is a prediction. A state's shares are as our DFT code divides it among the atoms, and another division would give other shares.", "caution": "Some of these results are doubtful; see the notes after them.", "zero_of_the_shifts": "The blank only adds HfO₂ to HfO₂, which should shift nothing, yet its vacuum step lies 0.41 ± 0.05 V from that of the stack with no layer, for an unknown cause. So the zero of these shifts is unsure by about that much, and those from the blank were mostly more negative than the measured ones.", "threshold_shift_of_all_cells_V": {"mean": -0.833, "standard_error": 0.078, "cells": 128, "mean_from_the_stack_with_no_layer": -0.423}, "r2SCAN": {"vacuum_step_hafnia_less_silica_eV": -1.564, "slab_gap_eV": 3.723, "highest_filled_state_shares": {"O": 0.95, "Si": 0.0, "Hf": 0.05, "Pm": 0.0}, "lowest_empty_state_shares": {"O": 0.47, "Si": 0.0, "Hf": 0.31, "Pm": 0.22}, "threshold_shift_V": -0.367, "largest_force_left_eV_per_angstrom": 1.217, "dopants": {"Pm": {"effective_coordination_number": 5.2, "oxygen_bond_angstrom": 2.375, "share_of_its_oxygens_on_Si": 0.37, "share_of_its_oxygens_on_Hf": 0.59}}, "Si_O_Si_bridges": 41, "oxygens_on_one_Si": 14, "O_O_bonds": 0}, "structure_from_the_learned_potentials": {"cell_angstrom": [10.5, 10.5, 31.0], "elements": "O O O Si O Si O Si O O O Si Si O Si O Si O O Si O O O Si Si O O O Si Si O Si O Si O Si O Si O Si O O Si O Si O O O O Si O O O O O O O O O O Si O Si O Si O O O O O Si O O O O O Hf O Hf Hf Hf Hf O O O O Hf O O Hf O O Hf O O Hf O O Hf O O O Hf O O O O Hf O Hf Hf O O O Hf O Hf O Hf O Hf O O Hf O O O O O O O O O O Hf Hf O Hf O Hf O O Hf O O Pm O O O O O O Pm O Pm Pm O O Pm O O Pm O Pm Pm O Pm O Pm O O O Pm Pm", "tags": "000101100101110000010110110111000110101010011011010010101100001101010001111121112211212122222212221121112121221222111212111222212112112122122112111111111111111111111111111111", "positions_angstrom": [[5.747, 2.725, 7.748], [1.735, 3.892, 5.779], [0.318, 4.396, 7.925], [6.506, 2.803, 9.186], [6.294, 5.914, 7.608], [5.091, 3.732, 11.814], [1.526, 3.772, 10.264], [0.259, 4.372, 6.298], [9.318, 0.576, 5.517], [1.971, 1.072, 14.312], [5.131, 6.697, 5.512], [9.784, 8.944, 11.337], [0.709, 4.91, 9.437], [2.423, 1.419, 11.349], [8.843, 1.992, 6.177], [10.344, 5.91, 5.895], [7.461, 5.685, 8.71], [9.013, 8.357, 6.157], [1.593, 8.544, 7.881], [8.369, 5.847, 16.098], [6.5, 4.325, 5.557], [5.462, 9.006, 10.132], [3.656, 7.16, 19.822], [5.953, 2.95, 6.158], [1.567, 7.929, 9.352], [5.531, 5.26, 11.573], [3.918, 0.04, 8.744], [9.96, 5.316, 10.404], [9.695, 5.941, 11.898], [4.252, 8.959, 9.131], [9.634, 3.344, 5.688], [9.035, 6.769, 6.359], [1.346, 0.962, 8.55], [2.107, 2.974, 11.576], [2.167, 3.591, 15.34], [6.416, 5.857, 5.978], [0.368, 8.64, 10.174], [2.049, 9.017, 6.399], [7.318, 1.428, 9.56], [10.226, 0.905, 8.58], [7.234, 6.498, 10.074], [4.352, 7.884, 7.85], [3.193, 3.701, 6.507], [1.54, 6.319, 9.31], [6.842, 6.187, 11.631], [0.735, 9.336, 5.541], [2.933, 8.469, 10.08], [5.838, 3.224, 13.155], [9.304, 1.963, 7.746], [8.401, 0.965, 10.687], [8.743, 6.346, 7.932], [9.842, 10.011, 7.854], [1.081, 3.078, 12.873], [4.4, 3.028, 5.594], [0.05, 9.677, 12.551], [3.531, 5.275, 6.988], [5.463, 2.955, 10.42], [8.611, 10.137, 16.494], [7.236, 1.981, 5.842], [2.794, 10.474, 6.506], [9.833, 9.723, 6.254], [7.792, 6.409, 5.404], [1.262, 2.545, 14.44], [8.46, 9.792, 10.832], [3.943, 6.858, 6.614], [9.898, 1.211, 10.129], [7.516, 4.09, 9.027], [9.264, 7.522, 11.854], [2.828, 7.73, 5.801], [3.059, 2.506, 7.629], [2.815, 0.906, 7.859], [8.024, 1.54, 12.106], [2.0, 2.934, 22.038], [8.929, 4.825, 17.288], [5.178, 4.692, 18.004], [1.56, 5.574, 21.39], [0.387, 5.552, 25.166], [5.663, 8.183, 21.874], [6.751, 10.498, 15.331], [9.013, 5.183, 19.253], [2.138, 8.216, 24.061], [7.386, 5.553, 25.166], [10.244, 2.458, 15.041], [2.378, 7.908, 21.948], [7.387, 6.805, 23.582], [7.372, 1.097, 18.515], [9.136, 8.216, 24.064], [4.991, 2.149, 19.602], [7.384, 4.081, 23.778], [5.633, 2.965, 24.068], [0.385, 9.331, 23.778], [9.135, 4.405, 25.593], [7.388, 0.3, 25.172], [7.384, 1.554, 23.59], [10.482, 6.706, 19.276], [0.386, 0.3, 25.172], [5.641, 9.653, 25.593], [2.136, 4.403, 25.596], [1.586, 7.675, 18.376], [0.322, 8.584, 17.197], [7.389, 9.334, 23.775], [5.512, 9.74, 19.664], [7.289, 6.922, 21.491], [1.412, 1.195, 17.358], [5.631, 1.597, 25.544], [0.85, 8.863, 20.039], [2.134, 6.845, 25.534], [0.327, 3.907, 21.393], [5.636, 6.848, 25.536], [3.885, 5.552, 25.164], [5.515, 0.684, 18.284], [3.883, 4.079, 23.776], [9.134, 9.652, 25.596], [9.138, 1.595, 25.544], [0.349, 7.289, 21.337], [9.012, 8.123, 21.851], [4.077, 8.957, 20.747], [2.134, 1.593, 25.547], [1.455, 0.281, 19.208], [5.634, 4.407, 25.59], [3.647, 2.097, 21.285], [7.668, 6.823, 19.549], [2.307, 6.192, 17.276], [2.134, 2.962, 24.071], [0.386, 6.804, 23.581], [3.886, 6.805, 23.581], [2.139, 9.65, 25.591], [3.104, 0.148, 20.981], [9.138, 6.846, 25.538], [9.244, 2.817, 21.958], [0.022, 3.795, 19.435], [0.386, 1.552, 23.589], [9.676, 6.503, 15.368], [5.062, 10.372, 14.14], [9.134, 2.965, 24.07], [3.534, 6.014, 21.524], [3.883, 1.554, 23.589], [5.639, 8.216, 24.062], [5.687, 5.619, 21.285], [3.888, 0.3, 25.171], [3.891, 9.332, 23.778], [1.991, 8.562, 14.565], [5.613, 4.127, 19.866], [0.386, 4.08, 23.779], [2.261, 2.053, 19.664], [8.873, 8.904, 18.469], [3.644, 4.24, 20.464], [0.352, 5.748, 12.958], [9.943, 0.486, 19.151], [7.596, 3.762, 19.83], [7.827, 9.58, 13.986], [7.427, 4.849, 15.192], [7.579, 1.664, 21.094], [2.832, 9.398, 18.321], [8.375, 3.206, 13.668], [6.284, 9.591, 12.167], [7.47, 7.062, 16.745], [4.335, 1.814, 16.918], [2.31, 10.034, 12.47], [9.4, 5.555, 21.346], [8.171, 5.3, 12.231], [3.091, 10.35, 15.974], [3.482, 3.732, 12.049], [5.117, 6.901, 17.206], [2.608, 3.388, 17.927], [5.585, 2.752, 21.896], [5.282, 3.688, 15.419], [4.33, 5.83, 15.44], [1.892, 6.091, 14.886], [7.212, 1.937, 15.449], [5.55, 9.705, 16.813], [6.532, 7.447, 12.518], [9.862, 8.799, 14.856], [9.322, 1.833, 17.261]]}, "structure_after_r2SCAN": {"cell_angstrom": [10.5, 10.5, 31.0], "elements": "O O O Si O Si O Si O O O Si Si O Si O Si O O Si O O O Si Si O O O Si Si O Si O Si O Si O Si O Si O O Si O Si O O O O Si O O O O O O O O O O Si O Si O Si O O O O O Si O O O O O Hf O Hf Hf Hf Hf O O O O Hf O O Hf O O Hf O O Hf O O Hf O O O Hf O O O O Hf O Hf Hf O O O Hf O Hf O Hf O Hf O O Hf O O O O O O O O O O Hf Hf O Hf O Hf O O Hf O O Pm O O O O O O Pm O Pm Pm O O Pm O O Pm O Pm Pm O Pm O Pm O O O Pm Pm", "tags": "000101100101110000010110110111000110101010011011010010101100001101010001111121112211212122222212221121112121221222111212111222212112112122122112111111111111111111111111111111", "positions_angstrom": [[5.747, 2.725, 7.748], [1.735, 3.892, 5.779], [0.318, 4.396, 7.925], [6.495, 2.806, 9.172], [6.294, 5.914, 7.608], [4.936, 3.651, 11.727], [1.449, 3.724, 10.21], [0.259, 4.372, 6.298], [9.318, 0.576, 5.517], [1.59, 1.04, 14.265], [5.131, 6.697, 5.512], [9.737, 8.886, 11.274], [0.686, 4.911, 9.423], [2.324, 1.373, 11.34], [8.843, 1.992, 6.177], [10.344, 5.91, 5.895], [7.461, 5.685, 8.71], [9.013, 8.357, 6.157], [1.593, 8.544, 7.881], [7.746, 5.943, 15.626], [6.5, 4.325, 5.557], [5.497, 8.96, 10.035], [3.218, 7.359, 19.294], [5.953, 2.95, 6.158], [1.569, 7.916, 9.349], [5.474, 5.158, 11.592], [3.918, 0.04, 8.744], [9.902, 5.315, 10.336], [9.617, 5.908, 11.831], [4.235, 8.958, 9.116], [9.634, 3.344, 5.688], [9.035, 6.769, 6.359], [1.346, 0.962, 8.55], [1.969, 2.917, 11.53], [1.698, 3.619, 15.241], [6.416, 5.857, 5.978], [0.32, 8.582, 10.119], [2.049, 9.017, 6.399], [7.292, 1.416, 9.5], [10.226, 0.905, 8.58], [7.167, 6.454, 10.084], [4.352, 7.884, 7.85], [3.193, 3.701, 6.507], [1.554, 6.302, 9.325], [6.77, 6.106, 11.634], [0.735, 9.336, 5.541], [2.92, 8.482, 10.085], [5.614, 2.995, 13.032], [9.304, 1.963, 7.746], [8.345, 0.904, 10.628], [8.743, 6.346, 7.932], [9.842, 10.011, 7.854], [0.856, 3.043, 12.747], [4.4, 3.028, 5.594], [-0.012, 9.597, 12.506], [3.531, 5.275, 6.988], [5.369, 2.932, 10.33], [8.179, 10.148, 16.417], [7.236, 1.981, 5.842], [2.794, 10.474, 6.506], [9.833, 9.723, 6.254], [7.792, 6.409, 5.404], [0.881, 2.53, 14.314], [8.41, 9.736, 10.765], [3.943, 6.858, 6.614], [9.858, 1.177, 10.125], [7.516, 4.09, 9.027], [9.16, 7.478, 11.781], [2.828, 7.73, 5.801], [3.059, 2.506, 7.629], [2.815, 0.906, 7.859], [7.917, 1.454, 12.036], [1.664, 3.235, 21.648], [8.348, 4.91, 16.784], [4.743, 4.63, 17.49], [1.141, 5.68, 20.775], [-0.07, 5.684, 24.654], [5.11, 8.253, 21.349], [6.35, 10.431, 15.144], [8.474, 5.313, 18.723], [1.682, 8.348, 23.549], [6.929, 5.684, 24.654], [9.828, 2.425, 14.847], [1.925, 8.05, 21.42], [6.931, 6.937, 23.07], [6.685, 1.598, 18.208], [8.68, 8.348, 23.552], [3.883, 2.325, 18.924], [6.928, 4.213, 23.266], [5.177, 3.097, 23.556], [-0.071, 9.463, 23.266], [8.678, 4.536, 25.081], [6.931, 0.432, 24.66], [6.928, 1.686, 23.078], [10.019, 6.844, 18.648], [-0.07, 0.431, 24.66], [5.184, 9.785, 25.081], [1.68, 4.534, 25.083], [1.251, 7.759, 18.07], [0.234, 8.917, 16.839], [6.932, 9.465, 23.262], [4.925, 10.418, 19.755], [6.69, 7.078, 20.991], [0.931, 1.267, 17.214], [5.175, 1.729, 25.032], [0.203, 8.956, 19.651], [1.678, 6.977, 25.021], [0.016, 3.862, 20.584], [5.18, 6.98, 25.023], [3.428, 5.684, 24.652], [4.943, 0.824, 17.964], [3.426, 4.211, 23.263], [8.678, 9.783, 25.084], [8.681, 1.727, 25.032], [-0.156, 7.278, 20.897], [8.515, 8.133, 21.377], [3.421, 9.228, 20.283], [1.677, 1.724, 25.034], [0.758, 0.47, 19.077], [5.177, 4.539, 25.078], [3.097, 2.183, 20.847], [7.265, 7.088, 19.094], [2.046, 6.436, 16.87], [1.678, 3.094, 23.558], [-0.071, 6.936, 23.068], [3.43, 6.937, 23.068], [1.682, 9.782, 25.079], [2.289, 0.326, 20.676], [8.682, 6.978, 25.026], [8.931, 2.927, 21.411], [-0.62, 3.838, 18.675], [-0.071, 1.684, 23.076], [9.027, 6.762, 15.018], [4.863, 10.228, 13.759], [8.678, 3.096, 23.557], [3.108, 6.181, 20.981], [3.427, 1.685, 23.076], [5.182, 8.348, 23.549], [5.211, 5.69, 20.714], [3.432, 0.432, 24.659], [3.434, 9.464, 23.265], [1.897, 8.571, 14.466], [5.091, 4.093, 19.408], [-0.07, 4.211, 23.266], [1.205, 2.392, 19.572], [8.686, 8.893, 18.247], [3.141, 4.426, 19.942], [0.319, 5.77, 12.845], [9.223, 0.626, 19.01], [7.101, 3.984, 19.452], [7.621, 9.63, 13.902], [6.932, 4.839, 14.721], [7.271, 1.807, 20.56], [2.435, 9.654, 18.331], [7.981, 3.123, 13.524], [6.265, 9.448, 12.049], [6.726, 7.017, 16.305], [3.806, 1.789, 16.445], [2.284, 10.045, 12.548], [9.144, 5.543, 20.728], [8.129, 5.209, 12.185], [2.451, 10.311, 15.982], [3.334, 3.714, 11.994], [4.575, 6.792, 16.775], [2.184, 3.229, 17.574], [5.128, 2.77, 21.207], [4.928, 3.63, 15.166], [3.962, 5.7, 14.95], [1.786, 6.121, 14.586], [6.858, 1.877, 15.284], [5.01, 9.745, 16.653], [6.45, 7.354, 12.532], [9.597, 8.876, 14.669], [8.747, 1.893, 16.994]]}, "notes_on_the_results": {"known_limit": "Where our DFT code holds a lanthanide's 4f shell in the core, it uses pslibrary's PAW files with an added f projector. That projector was set by agreement with VASP, so a repeat in VASP isn't wholly independent. "}, "run_times": ["melt and quench of 2 cells with the learned potential PET-MAD, 64 runs (174 atoms): 4,081 to 6,000 s each on 4 vCPUs (AMD EPYC).", "r²SCAN relaxation in our DFT code, 128 runs (174 atoms): 169 to 997 s each on 16 vCPUs (AMD EPYC, Intel Xeon).", "HSE06 single point in our DFT code, 4 runs (174 atoms): 548 to 1,548 s each on 16 vCPUs (AMD EPYC, Intel Xeon)."]}